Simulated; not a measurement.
{"formula": "CaSc4Rh5", "space_group": "P4/mmm", "property": "surface energy and work function", "of": {"face": "(1 0 1)", "termination": "half a plane of CaRh, with ScRh at 0.63 Å beneath it as cut"}, "method": {"name": "r²SCAN on a slab", "program": "dft", "known_error": "In our r²SCAN tests, work functions were 0.2 eV too low on average and up to 0.7 (37 faces of 16 crystals), and five elements' mean surface energies within 21% of measurement; compounds' are untested."}, "notes": ["The surface stress is rough: in our test on one face of a metal, it went from 0.8 to 1.9 N/m with the mesh and the thickness.", "The cut leaves half of one plane on each side, and a face that ends in a whole plane can have very different values.", "The cut breaks 29.6 Sc–Rh (2.69 to 2.83 Å), 12.9 Rh–Rh (3.17 to 3.23 Å), 7.4 Ca–Rh (3.01 Å), 7.4 Sc–Sc (3.23 Å), 3.7 Ca–Ca (3.23 Å) and 1.8 Ca–Sc (3.39 Å) bonds per nm², for the two new faces together.", "The slab is bare and stoichiometric. A learned potential (PET-OMat) chose its cut and starting positions, from which r²SCAN relaxed it. A reconstruction may have been missed, and no other thickness was tried."], "values": {"surface_energy_J_per_m2": 1.99, "work_function_eV": 3.1, "tensile_surface_stress_averaged_over_directions_N_per_m": 0.8, "outer_atoms_move_out_from_slab_middle_A": {"Rh": -0.37, "Ca": 0.04}}, "structure": {"cell": {"a": 3.229, "c": 16.44}, "sites": [["Ca", "1a", 0, 0, 0], ["Sc", "2g", 0, 0, 0.2059], ["Sc", "2g", 0, 0, 0.4021], ["Rh", "1d", 0.5, 0.5, 0.5], ["Rh", "2h", 0.5, 0.5, 0.1189], ["Rh", "2h", 0.5, 0.5, 0.3074]], "relaxed_in": "r²SCAN", "starting_structure": "a calculated one from the Open Quantum Materials Database", "slab": {"atoms": 80, "thickness_A": 12.7, "surface_cell": {"a": 6.46, "b": 16.75, "gamma": 90.0}}}, "ground_state": {"method": "r²SCAN", "program": "dft", "energy_above_hull_meV_per_atom": 0, "magnetic_order": "none"}, "notes_on_the_results": {"notes": ["Another cut of this face gives 2.0 J/m²."]}, "run_times": {"this_property": ["The learned potential PET-OMat, first guess at the structure, which DFT may not use (10 atoms): 8 s on 4 vCPUs (Intel Xeon).", "The learned potential PET-OMat, screening and relaxations of candidate slabs, 3 runs (at most 112 atoms): from 21 s (1 face) to 2.5 min (15 faces) on 16 vCPUs (AMD EPYC), summing to 3.5 min.", "r²SCAN relaxation in a fixed cell, 4 runs (cell with vacuum): from 15 s (20 atoms, 64 k-points, 4 steps) to 6.5 min (80 atoms, 18 k-points, 4 steps) on 16 vCPUs (Intel Xeon), summing to 9.8 min.", "r²SCAN single point, 8 runs: from 11 s (20 atoms, 576 k-points) to 7.4 min (80 atoms, 36 k-points, cell with vacuum) on 16 vCPUs, summing to 14 min.", "Together these used 7.3 vCPU-hours.", "These runs were for 4 cuts of its faces together."]}}